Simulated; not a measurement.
{"formula": "KTl2GaCl6", "space_group": "P-3m1", "property": "refractive index and optical absorption", "method": {"name": "r²SCAN+rVV10 by independent particles, moved to HSE06's gap, without excitons, local fields, phonons or spin–orbit coupling", "program": "dft", "known_error": "In our tests on 54 crystals with direct gaps over 1.2 eV, it missed the refractive index measured below the gap by 3% on average, while Abbe numbers were about a quarter too high, and absorption near the edge was often only half the measured."}, "notes": ["If p, d or f levels of Tl form a band edge, spin–orbit coupling mixes them, which can brighten a weak or forbidden transition, though not one that parity forbids.", "The onsets rest on HSE06's gap, which is too narrow in such halides, and leave out excitons, which lower a real edge and so take back part of that error. In our tests on five, that gap lay from 1.5 eV under the measured edge of absorption to 0.3 above it.", "In our tests on five halides of Tl or Pb, HSE06's gap with the coupling was 0.4 to 1.0 eV narrower than the measured one.", "The remaining notes are on the crystal's structure and ground state.", "Without spin–orbit coupling, the gap in r²SCAN+rVV10 of a halide of Tl or Pb is typically about 10% too narrow."], "structure": {"cell": {"a": 6.945, "c": 7.527}, "sites": [["K", "1a", 0, 0, 0], ["Tl", "2d", "1/3", "2/3", 0.3717], ["Ga", "1b", 0, 0, 0.5], ["Cl", "6i", 0.1614, 0.8386, 0.6823]], "relaxed_in": "r²SCAN+rVV10", "starting_structure": "a calculated one from the Alexandria database"}, "values": {"refractive_index_at_long_wavelengths": 1.77, "electronic_permittivity": 3.15, "refractive_index_at_589_nm": 1.81, "refractive_index_at_589_nm_by_polarisation": {"across c": 1.82, "along c": 1.79}, "birefringence_at_long_wavelengths": 0.024, "birefringence_at_589_nm": 0.029, "abbe_number": 31, "onset_of_direct_absorption_at_1_per_μm_eV": 5.34, "onset_above_band_gap_eV": 0.83, "onset_of_direct_absorption_at_10_per_μm_eV": 5.52, "direct_absorption_at_589_nm_per_μm": 0, "efficiency_of_an_ideal_solar_cell_0.5_μm_thick_by_direct_absorption_percent": 0.0}, "ground_state": {"method": "r²SCAN+rVV10", "program": "dft", "energy_above_hull_meV_per_atom": 65, "magnetic_order": "none"}, "notes_on_the_results": {"notes": ["Every transition is moved up by 0.90 eV, which makes the least direct gap 4.86 eV, as in HSE06. The band gap in HSE06 is 4.51 eV, and without phonons nothing is absorbed between the two.", "The transition across r²SCAN+rVV10's least direct gap, at Γ, is forbidden or nearly so: its Kane energy 2|p|²/m is under 0.01 eV. The first transition at that point whose mean Kane energy is 1 eV or more lies 0.51 eV higher.", "Direct absorption that is under 1 per μm, but can still matter in a thick piece, begins at the least direct gap of 4.86 eV.", "The polarisations' onsets lie close together: their spread, from where one reaches 1 per μm to where all do, is 0.01 eV.", "Up to 12 eV, the mean ε₂, smoothed by 0.1 eV, has peaks of 0.86 at 5.6 eV, 5.8 at 7.3 eV, 4.6 at 8.2 eV and 3.5 at 10.0 eV."]}, "run_times": {"this_property": ["HSE06 single point with band energies (10 atoms, 18 k-points, bands at 2 k-points): 6 s on 16 vCPUs (AMD EPYC).", "r²SCAN+rVV10 single point with independent-particle optics (10 atoms, 4×4×4 k-mesh, 100 bands, k·p interpolation between the k-points): 79 s on 4 vCPUs (Intel Xeon).", "r²SCAN+rVV10 single point with independent-particle optics (10 atoms, 4×4×4 k-mesh, 1 k-point for the optics, 27 empty bands): 37 s on 4 vCPUs (Intel Xeon).", "Together these used 9.3 vCPU-minutes."]}}